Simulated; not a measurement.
{"formula": "CoGaTeO6", "space_group": "P4_2nm", "property": "effective masses", "method": {"name": "r²SCAN+U without spin–orbit coupling or phonons, as the bare bands' conductivity masses, averaged over each edge's carriers at 300 K", "program": "The DFT code and BoltzTraP2 26.3.1"}, "notes": ["A carrier's mass is the harmonic mean over directions.", "The distance to the next band is the least at one k-point, among the states within 0.1 eV of the edge.", "The remaining notes are on the crystal's structure and ground state.", "In a compound of low-spin Fe, Co or Ni without moments, the gap in r²SCAN+U can be too wide as well as too narrow."], "caution": "Some of these results are doubtful; see the notes after them.", "structure": {"cell": {"a": 4.493, "c": 8.894}, "sites": [["Co", "2a", 0, 0, 0], ["Ga", "2a", 0, 0, 0.3315], ["Te", "2a", 0, 0, 0.6656], ["O", "4c", 0.1907, 0.1907, 0.8341], ["O", "4c", 0.1948, 0.1948, 0.1637], ["O", "4c", 0.1977, 0.1977, 0.5017]], "relaxed_in": "r²SCAN+U (U = 2.3 eV on Co)", "starting_structure": "a guess, made by putting other elements into another crystal's structure, and relaxing or resizing it with learned potentials"}, "values": {"electron_mass_mₑ": 0.97, "electron_masses_by_direction_mₑ": {"in the ab plane": 0.72, "along c": 3.4}, "electron_density_of_states_mass_mₑ": 1.1, "effective_density_of_conduction_states_at_300_K_per_cm3": 2.9e+19, "conduction_bottom_at": "A", "distance_to_the_next_conduction_band_eV": 0.07, "hole_mass_mₑ": 4.2, "hole_masses_by_direction_mₑ": {"in the ab plane": 3.3, "along c": 8.2}, "hole_density_of_states_mass_mₑ": 5.9, "effective_density_of_valence_states_at_300_K_per_cm3": 3.6e+20, "valence_top_at": "A", "distance_to_the_next_valence_band_eV": 0.0}, "ground_state": {"method": "r²SCAN+U", "program": "dft", "energy_above_hull_meV_per_atom": 1, "magnetic_order": "none"}, "notes_on_the_results": {"notes": ["The gap of these bands, 1.97 eV, is well under HSE06's with spin–orbit coupling, 3.29, but HSE06 can overstate the gaps of such compounds, so either may be the nearer."], "on_the_method": {"known_error": "We have no test on bands as narrow as its holes', whose masses depend strongly on the functional and the U, and whose real carriers often hop as small polarons."}}, "run_times": {"this_property": ["r²SCAN+U single point with band energies, 2 runs (18 atoms, 216 k-points): 33 s (bands at 40 k-points) and 42 s (bands at 6 k-points) on 4 vCPUs (AMD EPYC).", "r²SCAN+U single point with band energies, 4 runs (18 atoms, 216 k-points): from 20 s (bands at 145 k-points) to 30 s (bands at 320 k-points) on 16 vCPUs (AMD EPYC), summing to 1.7 min.", "BoltzTraP2, band interpolation and Boltzmann transport (18 atoms, 6 bands, 327 irreducible k-points): 15 s on 4 vCPUs (AMD EPYC).", "Together these used 33 vCPU-minutes."]}}